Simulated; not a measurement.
{"formula": "BaRhIn", "space_group": "Pnma", "property": "optical response and colour of a metal", "method": {"name": "r²SCAN", "program": "dft", "known_error": "In our tests on 21 metals, its reflectance near 633 nm missed the measured one by 4 percentage points in the median, but by 19 to 28 in copper, TiN and AuAl₂, and in an earlier test by 38 in VN."}, "notes": ["The spectrum is that of independent particles, without local fields or spin–orbit coupling. The free electrons' damping isn't calculated, but taken as 0.1 eV. The transitions between bands are smeared by 0.1 eV, and their lifetimes, which would smooth peaks and dips, are left out.", "A reflectance is a flat surface's at normal incidence, and the colour is that of its mirror reflection in daylight. They and ε are means over polarisations. The film is free-standing and has that mean ε, and the sunlight is AM1.5G. The sphere is far smaller than the wavelength, and a value for a range is a mean over photon energy. The dip is the lowest clear local minimum from 390 to 750 nm, and its place is only rough.", "The lowest plasmon is taken as the first energy at which ε₁ rises through zero with an ε₂ under 2, or under 5 if that zero is sharp. The strongest peak of energy loss can lie far higher. Over 8 eV ε₁ often grazes zero, so the plasmon can be many eV wide, and another zero could have counted. Its energy hasn't been tested against measurement."], "structure": {"cell": {"a": 7.901, "b": 4.508, "c": 8.695}, "sites": [["Ba", "4c", 0.0269, 0.25, 0.1747], ["Rh", "4c", 0.294, 0.25, 0.8728], ["In", "4c", 0.1397, 0.25, 0.5618]], "relaxed_in": "r²SCAN", "starting_structure": "a calculated one from the Alexandria database"}, "values": {"unscreened_plasma_energy_of_free_electrons_eV": 3.32, "least_unscreened_plasma_energy_over_polarisations_eV": 3.04, "polarisation_of_plasmon_and_onset": "along b", "lowest_plasmon_eV": 10.68, "interband_onset_eV": null, "reflectance_percent": {"450 nm": 54, "550 nm": 55, "633 nm": 58, "650 nm": 59}, "permittivity_at_633_nm": {"ε1": -4.4, "ε2": 21}, "dip_in_reflectance": {"wavelength_nm": 420, "reflectance_percent": 52}, "interband_ε2": {"0.5 eV": 44, "0.75 eV": 34, "1 eV": 27, "1.25 eV": 23, "1.5 eV": 26, "2 eV": 20, "3 eV": 11, "5 eV": 3.6}, "plasmonic_quality_−ε1/ε2_at_633_nm": 0.21, "colour_CIELAB": {"L*": 80, "a*": 2, "b*": 2, "C*": 3}, "sunlight_absorbed_by_an_opaque_piece_percent": 43, "daylight_through_a_10_nm_film_percent": 26, "width_of_hyperbolic_range_eV": 0.0, "absorption_of_a_small_sphere_in_water_um2_per_um3": {"400 to 700 nm": 18, "700 to 1350 nm": 5.5}, "mean_interband_ε2_from_800_to_2500_nm": 29}, "ground_state": {"method": "r²SCAN", "program": "dft", "energy_above_hull_meV_per_atom": 30, "magnetic_order": "none"}, "notes_on_the_results": {"notes": ["The free electrons' plasma energy is 3.32 eV (3.0 along a, 3.7 along b and 3.1 along c). The plasmon is given for light polarised along b, where the crystal conducts best. That polarisation's ε₁ first rises through zero at 1.06 eV, but with an ε₂ of 23 that is too damped to count as a plasmon. The lowest zero that is sharp, or has little loss, is the plasmon at 10.68 eV.", "For light polarised along b, the ε₂ of the transitions between bands is already over 1 at 0.3 eV, the lowest energy that is looked at, so no onset is given. A clear window, in which it stays under 1 just above the plasmon, is looked for only where the plasmon lies under 5 eV.", "At 633 nm, by axis, ε is −6.1 + 21i along a, −7.3 + 22i along b and 0.18 + 18i along c. Depending on the polarisation, it reflects 61% along a, 62% along b and 52% along c, a contrast of 10 points.", "Between 0.5 and 5 eV, a small sphere of it in water absorbs with its most prominent peak at 4.73 eV, where its cross-section for each volume is 99 μm² per μm³ and ε is −1.9 + 4.0i for the polarisation that absorbs most. The sphere's plasmon needs ε₁ near −3.5 and a small ε₂.", "From 5.10 eV to 6.56 eV, ε₁ is negative for one polarisation and positive for another, and that is the widest of several such stretches. But to count as hyperbolic it has to be larger in size than ε₂ in both, and no such range is 0.05 eV wide. Within that stretch it comes nearest at 5.44 eV, where ε is −0.78 + 4.4i along a, 0.65 + 3.6i along b and 0.07 + 4.0i along c.", "The remaining notes are on the crystal's structure and ground state.", "The crystal lies 30 meV per atom above another structure of this formula, one from Alexandria in space group P2_1/c."]}, "run_times": {"this_property": ["r²SCAN single point with independent-particle optics (12 atoms, 192 k-points, 96-point k-mesh for the optics, 208 bands, k·p interpolation between the k-points): 4.0 min on 4 vCPUs (Intel Xeon)."]}}